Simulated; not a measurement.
{"material": "amorphous Hf₀.₈B₀.₂O₁.₉ on Si", "family": "amorphous insulators on silicon, germanium and other cubic channels", "design": {"channel": "Si", "host": "Hf", "guest": "B", "share": 0.2, "nitrogen": 0}, "what": "one cell of amorphous Hf₀.₈B₀.₂O₁.₉", "formula": "Hf32B8O76", "method": "Quenched from the melt with the learned potential PET-MAD, which also gave the vibrations, and relaxed with its cell in r²SCAN (our DFT code). The gap with vibrations is from one snapshot, so its difference from the gap at rest is noisy. A gap is at Γ. It passes over one filled level for every 20 anions, and up to as many empty ones that are spread over fewer than ten atoms. The optical permittivity is from r²SCAN in VASP.", "check_against_measurements": {"summary": "This method failed its check, against internal photoemission from one group on 12 channels and photoemission from seven groups on silicon. Between channels, a change in the insulator's conduction edge over the channel's valence edge was 0.68 eV off (root mean square), where 0.5 was allowed and predicting no change gives 0.70. A change of insulator was 0.69 eV off for electrons, against 0.64, and 0.87 for holes, against 0.92. Without silica, both were about twice as far off as predicting no change. Against internal photoemission, the conduction edges of insulators other than silica lay 0.5 eV too low on silicon, on average, and 0.5 eV too high on germanium. Barriers for holes were 0.7 eV too high on average, and Al₂O₃'s and HfO₂'s on silicon 0.9 to 2.3 eV too high. Nine of the alloy channels weren't compared, SiGe among them. The channel's gap, which the barrier for electrons subtracts, is unchecked, as are the density, the permittivity and the bonds.", "properties": {}}, "caveats": ["By our own rule, a cell is partly crystallised if its cations' strongest Bragg peak is over half a perfect crystal's. Glassy ones have 0.15 to 0.4 of it, and some lie between.", "The hybrid's gaps of these glasses can miss those of real films by about 2 eV either way. Silica's is 9.9 eV against a measured 8.9 (Afanas'ev and Stesmans, 2000)."], "quench_ps": 13.8, "partly_crystallised": false, "density_g_cm3": 7.842, "optical_permittivity_zz": 3.807, "gap_ev": {"r2scan": 4.672, "hse06": 5.785, "dielectric_dependent_pbe0": 6.665, "dielectric_dependent_pbe0_with_vibrations": 6.414}, "cations": {"B": {"anions_around": 2.875, "median_bond_angstrom": 1.368}, "Hf": {"anions_around": 6.438, "median_bond_angstrom": 2.112}}, "largest_force_left_ev_angstrom": 0.028, "structure_from_learned_potential": {"lattice_angstrom": [[11.452, 0.0, 0.0], [0.0, 11.452, 0.0], [0.0, 0.0, 11.452]], "sites_fractional": [["O", 0.4595, 0.3099, 0.2647], ["Hf", 0.0751, 0.0405, 0.9143], ["O", 0.4243, 0.6609, 0.1677], ["Hf", 0.3823, 0.9492, 0.8645], ["Hf", 0.959, 0.936, 0.1639], ["O", 0.2751, 0.7974, 0.2423], ["O", 0.7632, 0.014, 0.388], ["Hf", 0.9191, 0.7586, 0.7938], ["B", 0.3092, 0.5298, 0.8705], ["O", 0.9942, 0.489, 0.3917], ["O", 0.5881, 0.4306, 0.1494], ["O", 0.4504, 0.8384, 0.5307], ["O", 0.2136, 0.4376, 0.4757], ["O", 0.4046, 0.5462, 0.9409], ["Hf", 0.2652, 0.9486, 0.1281], ["O", 0.0342, 0.9735, 0.4824], ["O", 0.8349, 0.3186, 0.2669], ["Hf", 0.4576, 0.2466, 0.4318], ["O", 0.6072, 0.8285, 0.029], ["O", 0.0346, 0.2429, 0.4743], ["O", 0.6287, 0.2045, 0.3655], ["Hf", 0.6044, 0.4794, 0.5618], ["O", 0.5061, 0.9455, 0.7279], ["Hf", 0.0993, 0.9247, 0.6565], ["O", 0.0353, 0.0839, 0.7284], ["O", 0.4777, 0.4321, 0.6833], ["Hf", 0.9998, 0.584, 0.556], ["B", 0.344, 0.6992, 0.2483], ["O", 0.4956, 0.3114, 0.8845], ["Hf", 0.8317, 0.4739, 0.8048], ["O", 0.2369, 0.6234, 0.842], ["B", 0.6918, 0.9346, 0.3275], ["Hf", 0.4732, 0.7163, 0.9966], ["O", 0.9622, 0.744, 0.08], ["O", 0.8537, 0.6294, 0.9116], ["Hf", 0.9958, 0.2444, 0.6491], ["O", 0.5573, 0.1684, 0.1105], ["O", 0.3283, 0.6261, 0.3411], ["O", 0.1097, 0.2303, 0.903], ["O", 0.0938, 0.6024, 0.1831], ["Hf", 0.2856, 0.2737, 0.206], ["O", 0.9019, 0.61, 0.7002], ["Hf", 0.8676, 0.8799, 0.4767], ["O", 0.7184, 0.8215, 0.3694], ["Hf", 0.6886, 0.1262, 0.5249], ["O", 0.2273, 0.8815, 0.5288], ["Hf", 0.5727, 0.4425, 0.9746], ["Hf", 0.3043, 0.4539, 0.6212], ["O", 0.7123, 0.4366, 0.6949], ["O", 0.3204, 0.2888, 0.0385], ["O", 0.2655, 0.936, 0.7374], ["O", 0.4501, 0.4305, 0.4523], ["Hf", 0.4575, 0.4968, 0.284], ["Hf", 0.6586, 0.2714, 0.2133], ["O", 0.9721, 0.3305, 0.0228], ["O", 0.9494, 0.4146, 0.6007], ["O", 0.3454, 0.8448, 0.0146], ["O", 0.5791, 0.5913, 0.3655], ["O", 0.9615, 0.0849, 0.0346], ["Hf", 0.2903, 0.2519, 0.8816], ["O", 0.11, 0.7331, 0.7095], ["O", 0.954, 0.3329, 0.8139], ["O", 0.4818, 0.029, 0.9974], ["O", 0.1118, 0.2411, 0.2288], ["O", 0.7513, 0.968, 0.598], ["O", 0.5918, 0.2882, 0.5549], ["O", 0.6489, 0.1408, 0.7046], ["O", 0.7704, 0.644, 0.1885], ["O", 0.1752, 0.2759, 0.6719], ["Hf", 0.4749, 0.7289, 0.6578], ["Hf", 0.8833, 0.359, 0.4354], ["Hf", 0.1659, 0.5285, 0.3435], ["O", 0.2805, 0.4441, 0.2332], ["O", 0.0304, 0.8905, 0.8429], ["O", 0.359, 0.2652, 0.5936], ["O", 0.768, 0.1539, 0.135], ["O", 0.4448, 0.77, 0.8323], ["O", 0.2498, 0.0533, 0.9505], ["B", 0.2511, 0.2093, 0.6086], ["Hf", 0.9372, 0.2174, 0.1553], ["Hf", 0.3767, 0.9781, 0.5881], ["Hf", 0.7422, 0.6431, 0.3561], ["O", 0.3868, 0.1395, 0.7798], ["O", 0.8347, 0.2195, 0.5521], ["O", 0.9795, 0.8423, 0.3129], ["O", 0.493, 0.0855, 0.511], ["O", 0.6134, 0.6459, 0.6117], ["O", 0.731, 0.4096, 0.9315], ["O", 0.7148, 0.0432, 0.9097], ["O", 0.9721, 0.0793, 0.2679], ["O", 0.364, 0.0974, 0.1574], ["O", 0.2894, 0.1969, 0.3694], ["O", 0.1069, 0.9255, 0.0695], ["Hf", 0.1468, 0.8381, 0.3841], ["B", 0.0111, 0.3012, 0.9172], ["B", 0.1684, 0.6346, 0.7413], ["Hf", 0.7584, 0.7216, 0.0356], ["O", 0.3541, 0.6184, 0.6215], ["O", 0.6199, 0.9618, 0.2413], ["O", 0.6188, 0.6152, 0.9801], ["O", 0.765, 0.8259, 0.8201], ["O", 0.1907, 0.986, 0.2893], ["O", 0.8059, 0.8953, 0.0964], ["O", 0.1438, 0.5382, 0.6734], ["Hf", 0.68, 0.9707, 0.7615], ["B", 0.0256, 0.6698, 0.1313], ["O", 0.7534, 0.4757, 0.4467], ["O", 0.9389, 0.8452, 0.6357], ["B", 0.4602, 0.106, 0.0865], ["Hf", 0.6659, 0.008, 0.0693], ["Hf", 0.5163, 0.2567, 0.7202], ["Hf", 0.1191, 0.1256, 0.3783], ["O", 0.2269, 0.1021, 0.563], ["O", 0.2844, 0.4218, 0.8201], ["O", 0.1181, 0.6729, 0.4422], ["O", 0.8732, 0.6952, 0.4733]]}, "structure_after_r2scan": {"lattice_angstrom": [[11.211, -0.066, -0.236], [-0.066, 11.506, 0.119], [-0.236, 0.119, 11.521]], "sites_fractional": [["O", 0.457, 0.3127, 0.2641], ["Hf", 0.0845, 0.0464, 0.9125], ["O", 0.4125, 0.6577, 0.1648], ["Hf", 0.4046, 0.9559, 0.8664], ["Hf", 0.9639, 0.941, 0.1581], ["O", 0.2777, 0.7979, 0.2458], ["O", 0.7599, 0.014, 0.392], ["Hf", 0.9317, 0.7584, 0.7986], ["B", 0.3071, 0.5224, 0.8738], ["O", 0.9879, 0.4925, 0.3838], ["O", 0.5907, 0.4296, 0.1479], ["O", 0.4424, 0.8304, 0.5201], ["O", 0.2175, 0.4404, 0.4781], ["O", 0.404, 0.5389, 0.9477], ["Hf", 0.2795, 0.9408, 0.1308], ["O", 0.0267, 0.9716, 0.4805], ["O", 0.8317, 0.3159, 0.2563], ["Hf", 0.4584, 0.2509, 0.4326], ["O", 0.6002, 0.816, 0.0491], ["O", 0.0324, 0.242, 0.4679], ["O", 0.6317, 0.2092, 0.3674], ["Hf", 0.6136, 0.4774, 0.567], ["O", 0.5109, 0.9325, 0.706], ["Hf", 0.1043, 0.9294, 0.6601], ["O", 0.0378, 0.0869, 0.7265], ["O", 0.4851, 0.4272, 0.6844], ["Hf", 0.9984, 0.583, 0.5561], ["B", 0.343, 0.697, 0.2503], ["O", 0.4974, 0.3125, 0.8872], ["Hf", 0.8398, 0.475, 0.8153], ["O", 0.2338, 0.6167, 0.8487], ["B", 0.6888, 0.9348, 0.3298], ["Hf", 0.4623, 0.7125, 0.9954], ["O", 0.9678, 0.7595, 0.0652], ["O", 0.8577, 0.6302, 0.9115], ["Hf", 0.9965, 0.2475, 0.6452], ["O", 0.5403, 0.1674, 0.1065], ["O", 0.3324, 0.6254, 0.3446], ["O", 0.1193, 0.2328, 0.9007], ["O", 0.0875, 0.6135, 0.1846], ["Hf", 0.2756, 0.2815, 0.2052], ["O", 0.9081, 0.6085, 0.7045], ["Hf", 0.8638, 0.8801, 0.4826], ["O", 0.72, 0.8214, 0.3622], ["Hf", 0.6881, 0.1219, 0.5256], ["O", 0.2204, 0.8808, 0.532], ["Hf", 0.5768, 0.4471, 0.976], ["Hf", 0.3048, 0.4498, 0.6295], ["O", 0.7212, 0.427, 0.7013], ["O", 0.3211, 0.2977, 0.0424], ["O", 0.28, 0.9397, 0.735], ["O", 0.4664, 0.4337, 0.4478], ["Hf", 0.4584, 0.4988, 0.28], ["Hf", 0.6517, 0.2679, 0.2102], ["O", 0.9806, 0.3335, 0.0144], ["O", 0.9536, 0.4141, 0.5897], ["O", 0.3317, 0.8363, 0.998], ["O", 0.5845, 0.6043, 0.3404], ["O", 0.959, 0.0892, 0.0219], ["Hf", 0.3091, 0.2473, 0.888], ["O", 0.1123, 0.7332, 0.7137], ["O", 0.9619, 0.3368, 0.8078], ["O", 0.4502, 0.9942, 0.0669], ["O", 0.101, 0.245, 0.2273], ["O", 0.7403, 0.9578, 0.5971], ["O", 0.5975, 0.2824, 0.5607], ["O", 0.6699, 0.1357, 0.7153], ["O", 0.7869, 0.6503, 0.1809], ["O", 0.1808, 0.276, 0.6649], ["Hf", 0.479, 0.7309, 0.656], ["Hf", 0.8818, 0.3579, 0.4252], ["Hf", 0.1636, 0.5312, 0.3457], ["O", 0.2737, 0.4501, 0.2341], ["O", 0.0466, 0.8937, 0.8419], ["O", 0.366, 0.2629, 0.5938], ["O", 0.7553, 0.1527, 0.1213], ["O", 0.4597, 0.773, 0.8317], ["O", 0.2658, 0.0644, 0.9391], ["B", 0.2554, 0.208, 0.6053], ["Hf", 0.9299, 0.2181, 0.1415], ["Hf", 0.378, 0.9721, 0.5795], ["Hf", 0.7509, 0.6448, 0.3449], ["O", 0.4087, 0.1368, 0.7828], ["O", 0.8361, 0.2183, 0.5489], ["O", 0.978, 0.8406, 0.304], ["O", 0.4952, 0.0846, 0.5055], ["O", 0.6157, 0.6432, 0.6114], ["O", 0.7364, 0.4087, 0.9369], ["O", 0.5941, 0.0075, 0.9071], ["O", 0.9639, 0.0805, 0.2581], ["O", 0.3427, 0.1095, 0.1776], ["O", 0.2834, 0.2063, 0.3721], ["O", 0.1163, 0.9416, 0.0672], ["Hf", 0.1446, 0.8373, 0.3825], ["B", 0.0218, 0.3032, 0.912], ["B", 0.1695, 0.6328, 0.7436], ["Hf", 0.7592, 0.7279, 0.0275], ["O", 0.3565, 0.6144, 0.6373], ["O", 0.608, 0.9657, 0.2473], ["O", 0.62, 0.6177, 0.9708], ["O", 0.7822, 0.842, 0.8455], ["O", 0.1865, 0.9846, 0.29], ["O", 0.8012, 0.9056, 0.0931], ["O", 0.1443, 0.5395, 0.6732], ["Hf", 0.6777, 0.9658, 0.7616], ["B", 0.0229, 0.6821, 0.126], ["O", 0.7513, 0.4757, 0.4431], ["O", 0.9356, 0.8491, 0.644], ["B", 0.4432, 0.1008, 0.118], ["Hf", 0.6466, 0.9979, 0.0798], ["Hf", 0.5328, 0.2552, 0.7264], ["Hf", 0.1151, 0.1257, 0.3753], ["O", 0.2263, 0.1015, 0.5616], ["O", 0.2851, 0.4181, 0.8195], ["O", 0.1195, 0.6712, 0.4435], ["O", 0.8739, 0.6977, 0.477]]}, "run_times": ["r²SCAN and HSE06 on the channel's crystal in our DFT code (8 atoms): 26 s on 16 vCPUs (Intel Xeon).", "melt, quench and vibrations of the glass with PET-MAD, 6 runs (116 atoms): 1,076 to 4,463 s each on 4 vCPUs (AMD EPYC, Intel Xeon).", "r²SCAN relaxation of the glass in our DFT code, 6 runs (116 atoms): 196 to 1,174 s each on 16 vCPUs (AMD EPYC, Intel Xeon).", "levels of the glass in our DFT code, once with HSE06 and twice with dielectric-dependent PBE0, 6 runs (116 atoms): 834 to 1,668 s each on 16 vCPUs (Intel Xeon).", "melt and quench of the insulator on the channel with PET-MAD, 10 runs (220 atoms): 601 to 1,314 s each on 16 vCPUs (AMD EPYC, Intel Xeon).", "r²SCAN relaxation of the stack in our DFT code, 10 runs (220 atoms): 128 to 435 s each on 16 vCPUs (AMD EPYC, Intel Xeon)."]}